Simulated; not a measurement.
{"formula": "ScPd4Au", "space_group": "Cmmm", "property": "relaxed structure and formation energy", "method": {"name": "r²SCAN", "program": "dft", "known_error": "On alloys and other crystals with few anions or none in our tests, it missed measured formation enthalpies by 0.05 eV per atom and volumes by 1.5% on average. Its competing phases and elements may have used any of our builds. Put on one zero, their energies agreed within 0.13 meV per atom in nine of ten, but about one magnetic run in fifty ended in another state."}, "notes": ["A learned potential took the relaxation's first steps, and DFT finished it. No distortion of lower symmetry was looked for, except any that an order of spins or orbitals brings, so the crystal may be unstable against one.", "The values with spin–orbit coupling rest on a further run, with no atom moved. All the others leave it out.", "The hull is built from a list of measured and predicted phases of these elements, in the same method. Most of those were relaxed by a learned potential and then loosely by DFT, which in a few left the potential's cell as it was.", "In our tests the cohesive energies of 22 transition metals missed by 0.4 eV per atom on average, and a compound carries its elements' errors in proportion.", "The states at the Fermi level are averaged over about 0.1 eV.", "A label such as Pd1 counts that element's sites, in the structure's order.", "The formation energy is relative to hcp Sc (ferromagnetic in r²SCAN, unlike the real metal; the moments lower that metal by about 40 meV per Sc atom), fcc Pd (ferromagnetic in r²SCAN, unlike the real metal; the moments lower that metal by about 10 meV per Pd atom) and fcc Au."], "structure": {"cell": {"a": 4.049, "b": 11.578, "c": 4.061}, "sites": [["Sc", "2a", 0, 0, 0], ["Pd", "4i", 0, 0.3354, 0], ["Pd", "4j", 0, 0.168, 0.5], ["Au", "2c", 0.5, 0, 0.5]], "relaxed_in": "r²SCAN", "before_relaxation": {"source": "a calculated one from the Alexandria database", "space_group": "Cmmm", "cell": {"a": 4.089, "b": 11.686, "c": 4.095}, "sites": [["Sc", "2a", 0, 0, 0], ["Pd", "4i", 0, 0.3354, 0], ["Pd", "4j", 0, 0.1679, 0.5], ["Au", "2c", 0.5, 0, 0.5]]}}, "values": {"formation_energy_eV_per_atom": -0.619, "energy_above_hull_meV_per_atom": 17, "cohesive_energy_eV_per_atom": 4.59, "band_gap_eV": 0.0, "states_at_fermi_level_per_eV_per_atom": 0.29, "unenhanced_sommerfeld_coefficient_mJ_per_K2_per_mol_of_atoms": 0.69, "density_g_per_cm3": 11.64, "volume_Å3_per_atom": 15.87, "magnetic_order": "none", "formation_energy_with_spin_orbit_eV_per_atom": -0.624, "band_gap_with_spin_orbit_eV": 0.0, "states_at_fermi_level_with_spin_orbit_per_eV_per_atom": 0.29, "dimensions_of_bonding": 3, "is_polar": false, "nearest_neighbours_Å": {"Pd–Au": 2.78, "Pd–Pd": 2.78, "Sc–Pd": 2.78}, "neighbours": {"Sc": "8 Pd (4 at 2.78 and 4 at 2.81 Å) and 4 Au at 2.87 Å [cuboctahedron]", "Pd1": "2 Sc at 2.78 Å, 2 Au at 2.78 Å and 8 Pd (2 at 2.81, 2 at 2.83 and 4 at 2.87 Å) [cuboctahedron]", "Pd2": "8 Pd (2 at 2.78, 2 at 2.81 and 4 at 2.87 Å), 2 Au at 2.81 Å and 2 Sc at 2.81 Å [cuboctahedron]", "Au": "8 Pd (4 at 2.78 and 4 at 2.81 Å) and 4 Sc at 2.87 Å [cuboctahedron]"}, "lowest_mixture_of_other_formulas": [{"formula": "ScPd6Au2", "space_group": "P4_2/mnm", "share_of_atoms": 0.545, "formation_energy_eV_per_atom": -0.469, "structure_is_from": "Alexandria"}, {"formula": "Sc2Pd5Au", "space_group": "Pbam", "share_of_atoms": 0.364, "formation_energy_eV_per_atom": -0.895, "structure_is_from": "OQMD"}, {"formula": "ScPd5", "space_group": "Cmmm", "share_of_atoms": 0.091, "formation_energy_eV_per_atom": -0.607, "structure_is_from": "OQMD"}], "energy_above_that_mixture_meV_per_atom": 17}, "notes_on_the_results": {"notes": ["Another structure of this formula, one built by analogy with a form of ScNi₄Au, in space group F-43m, lies 137 meV per atom above the crystal.", "No lower state came from starting with parallel spins.", "Its electrons could fill whole bands, but these overlap the next by at least 1.29 eV."]}, "run_times": {"relaxation_and_ground_state": ["The learned potential PET-MAD, first guess at the structure, which DFT may not use (6 atoms): 12 s on 4 vCPUs (AMD EPYC).", "r²SCAN single point, 5 runs (6 atoms): from 7 s (324 k-points, light settings) to 17 s (900 k-points) on 4 vCPUs (AMD EPYC), summing to 58 s.", "r²SCAN relaxation (6 atoms, 400 k-points, 5 steps): 17 s on 4 vCPUs (AMD EPYC).", "r²SCAN relaxation (6 atoms, 900 k-points, 5 steps): 14 s on 16 vCPUs (AMD EPYC).", "r²SCAN single point with band energies (6 atoms, 480 k-points, bands at 358 k-points): 9 s on 16 vCPUs (AMD EPYC).", "r²SCAN single point with density of states (6 atoms, 300 k-points, 2,400-point k-mesh for the density of states): 16 s on 4 vCPUs (AMD EPYC).", "r²SCAN+SOC single point with density of states (6 atoms, 300 k-points, 2,400-point k-mesh for the density of states): 28 s on 16 vCPUs (AMD EPYC).", "Together these used 20 vCPU-minutes."]}}